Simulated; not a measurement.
{"material": "amorphous HfMgO₃ on GaN", "family": "amorphous insulators on GaN and silicon carbide", "design": {"channel": "GaN", "host": "Mg", "guest": "Hf", "share": 0.5, "nitrogen": 0}, "what": "one periodic stack of amorphous HfMgO₃ and GaN(0001), with two interfaces", "formula": "Ga120Hf23Mg23H18N120O78", "method": "Quenched from the melt with the learned potential PET-MAD, and partly relaxed in r²SCAN with the channel's inner planes held. The barriers use this stack's line-up, HSE06 edges for the channel, and dielectric-dependent PBE0 edges for the vibrating glass. The channel is two mirrored halves, whose backs are capped with hydrogen and face each other across a gap.", "check_against_measurements": {"summary": "Barriers for holes were compared with 18 photoemission values from three groups, mostly of simple oxides on GaN. A change of insulator within one group's values was 0.63 eV off, against 1.03 eV for predicting no change, but among the metal oxides alone it was hardly better than predicting no change. Barriers for electrons failed the same check (1.6 eV off, no better than no change), and oxynitrides, the interface's own dipole and the other properties are unchecked.", "properties": {"barrier for holes": {"bar": "missed, with an error in a change of 0.63 eV, where 0.5 was allowed and predicting no change gives 1.03", "least_change_taken_as_resolved": "0.65 eV"}}, "failed": {"barrier for electrons": "an error in a change of 1.63 eV, against a bar of 0.50 and 1.60 for predicting no change"}}, "known_limit": "Against 12 measured cases on GaN and SiC, ten of this method's conduction edges were within about 0.8 eV, as often high as low. MgO's was about 3 eV too low, and that of an oxide of Al and Ti 1.5 eV too high. So a change in the barrier for electrons between insulators was no better than predicting none.", "caveats": ["By our own rule, a cell is partly crystallised if its cations' strongest Bragg peak is over half a perfect crystal's. Glassy ones have 0.15 to 0.4 of it, and some lie between.", "The hybrid's gaps of these glasses can miss those of real films by about 2 eV either way. Silica's is 9.9 eV against a measured 8.9 (Afanas'ev and Stesmans, 2000), and MgO's barriers on GaN are 2.3 eV for holes and 0.1 for electrons, against a measured 1.2 and 2.8 (Supardan and colleagues, 2019)."], "against_photoemission": "This very pair wasn't compared. In the check's HfO₂ on GaN, the barrier for holes is 0.31 eV above the median of 2 series of measurements (whose values span 1.3 eV). In the check's MgO on GaN, the insulator's conduction edge over the channel's valence edge is 2.91 eV below one group's measured value, and the barrier for holes is 1.12 eV above one group's measured value. This design may miss by another amount.", "quench_ps": 14.1, "partly_crystallised": false, "strongest_bragg_peak_of_the_cations": 0.419, "barriers_ev": {"electrons": 1.905, "holes": 1.109}, "r2scan_gap_at_one_k_point_ev": 2.018, "largest_force_left_ev_angstrom": 0.083, "structure_from_learned_potential": {"lattice_angstrom": [[9.567, 5.524, 0.0], [-9.567, 5.524, 0.0], [0.0, 0.0, 46.403]], "sites_fractional": [["Ga", 0.9982, 0.4946, 0.604], ["Ga", 0.1653, 0.8299, 0.6037], ["Ga", 0.0003, 0.9968, 0.6041], ["Ga", 0.1665, 0.3294, 0.6042], ["Ga", 0.3325, 0.6616, 0.6046], ["Ga", 0.3308, 0.162, 0.6032], ["Ga", 0.4997, 0.4952, 0.6033], ["Ga", 0.666, 0.8289, 0.6029], ["Ga", 0.4981, 0.9939, 0.6043], ["Ga", 0.6678, 0.3301, 0.604], ["Ga", 0.8337, 0.6631, 0.6044], ["Ga", 0.8318, 0.1633, 0.6036], ["N", 0.1657, 0.6627, 0.5911], ["N", 0.3332, 0.9961, 0.5908], ["N", 0.1648, 0.1634, 0.59], ["N", 0.3327, 0.4957, 0.5905], ["N", 0.4981, 0.8277, 0.5902], ["N", 0.4997, 0.3282, 0.5907], ["N", 0.6663, 0.6623, 0.5904], ["N", 0.8334, 0.9974, 0.5907], ["N", 0.6644, 0.1616, 0.5907], ["N", 0.834, 0.4973, 0.5902], ["N", 0.9995, 0.8306, 0.5903], ["N", 0.9993, 0.329, 0.5907], ["Ga", 0.1666, 0.6661, 0.5487], ["Ga", 0.3335, 0.9995, 0.5485], ["Ga", 0.1662, 0.1664, 0.5483], ["Ga", 0.3332, 0.4996, 0.5485], ["Ga", 0.4995, 0.8325, 0.5484], ["Ga", 0.5002, 0.3327, 0.5485], ["Ga", 0.6669, 0.666, 0.5484], ["Ga", 0.8337, 0.9999, 0.5485], ["Ga", 0.6663, 0.166, 0.5486], ["Ga", 0.8336, 0.4999, 0.5484], ["Ga", 0.9998, 0.833, 0.5485], ["Ga", 0.0001, 0.3329, 0.5485], ["N", 0.0, 0.5, 0.5349], ["N", 0.1667, 0.8333, 0.5349], ["N", 0.0, 0.0, 0.5349], ["N", 0.1667, 0.3333, 0.5349], ["N", 0.3333, 0.6667, 0.5349], ["N", 0.3333, 0.1667, 0.5349], ["N", 0.5, 0.5, 0.5349], ["N", 0.6667, 0.8333, 0.5349], ["N", 0.5, 0.0, 0.5349], ["N", 0.6667, 0.3333, 0.5349], ["N", 0.8333, 0.6667, 0.5349], ["N", 0.8333, 0.1667, 0.5349], ["Ga", 0.0, 0.5, 0.4927], ["Ga", 0.1667, 0.8333, 0.4927], ["Ga", 0.0, 0.0, 0.4927], ["Ga", 0.1667, 0.3333, 0.4927], ["Ga", 0.3333, 0.6667, 0.4927], ["Ga", 0.3333, 0.1667, 0.4927], ["Ga", 0.5, 0.5, 0.4927], ["Ga", 0.6667, 0.8333, 0.4927], ["Ga", 0.5, 0.0, 0.4927], ["Ga", 0.6667, 0.3333, 0.4927], ["Ga", 0.8333, 0.6667, 0.4927], ["Ga", 0.8333, 0.1667, 0.4927], ["N", 0.1667, 0.6667, 0.4789], ["N", 0.3333, 1.0, 0.4789], ["N", 0.1667, 0.1667, 0.4789], ["N", 0.3333, 0.5, 0.4789], ["N", 0.5, 0.8333, 0.4789], ["N", 0.5, 0.3333, 0.4789], ["N", 0.6667, 0.6667, 0.4789], ["N", 0.8333, 1.0, 0.4789], ["N", 0.6667, 0.1667, 0.4789], ["N", 0.8333, 0.5, 0.4789], ["N", 0.0, 0.8333, 0.4789], ["N", 1.0, 0.3333, 0.4789], ["Ga", 0.1667, 0.6667, 0.4367], ["Ga", 0.3333, 1.0, 0.4367], ["Ga", 0.1667, 0.1667, 0.4367], ["Ga", 0.3333, 0.5, 0.4367], ["Ga", 0.5, 0.8333, 0.4367], ["Ga", 0.5, 0.3333, 0.4367], ["Ga", 0.6667, 0.6667, 0.4367], ["Ga", 0.8333, 1.0, 0.4367], ["Ga", 0.6667, 0.1667, 0.4367], ["Ga", 0.8333, 0.5, 0.4367], ["Ga", 0.0, 0.8333, 0.4367], ["Ga", 1.0, 0.3333, 0.4367], ["N", 0.0, 0.5, 0.4229], ["N", 0.1667, 0.8333, 0.4229], ["N", 0.0, 0.0, 0.4229], ["N", 0.1667, 0.3333, 0.4229], ["N", 0.3333, 0.6667, 0.4229], ["N", 0.3333, 0.1667, 0.4229], ["N", 0.5, 0.5, 0.4229], ["N", 0.6667, 0.8333, 0.4229], ["N", 0.5, 0.0, 0.4229], ["N", 0.6667, 0.3333, 0.4229], ["N", 0.8333, 0.6667, 0.4229], ["N", 0.8333, 0.1667, 0.4229], ["Ga", 0.0, 0.5, 0.3808], ["Ga", 0.1667, 0.8333, 0.3808], ["Ga", 0.0, 0.0, 0.3808], ["Ga", 0.1667, 0.3333, 0.3808], ["Ga", 0.3333, 0.6667, 0.3808], ["Ga", 0.3333, 0.1667, 0.3808], ["Ga", 0.5, 0.5, 0.3808], ["Ga", 0.6667, 0.8333, 0.3808], ["Ga", 0.5, 0.0, 0.3808], ["Ga", 0.6667, 0.3333, 0.3808], ["Ga", 0.8333, 0.6667, 0.3808], ["Ga", 0.8333, 0.1667, 0.3808], ["N", 0.1667, 0.6667, 0.367], ["N", 0.3333, 1.0, 0.367], ["N", 0.1667, 0.1667, 0.367], ["N", 0.3333, 0.5, 0.367], ["N", 0.5, 0.8333, 0.367], ["N", 0.5, 0.3333, 0.367], ["N", 0.6667, 0.6667, 0.367], ["N", 0.8333, 1.0, 0.367], ["N", 0.6667, 0.1667, 0.367], ["N", 0.8333, 0.5, 0.367], ["N", 0.0, 0.8333, 0.367], ["N", 1.0, 0.3333, 0.367], ["H", 0.3333, 1.0, 0.345], ["H", 0.1667, 0.1667, 0.345], ["H", 0.3333, 0.5, 0.345], ["H", 0.5, 0.8333, 0.345], ["H", 0.6667, 0.6667, 0.345], ["H", 0.6667, 0.1667, 0.345], ["H", 0.8333, 0.5, 0.345], ["H", 0.0, 0.8333, 0.345], ["H", 1.0, 0.3333, 0.345], ["Ga", 0.0008, 0.5002, 0.0006], ["Ga", 0.1715, 0.8371, 0.9998], ["Ga", 0.0014, 0.0012, 0.0004], ["Ga", 0.1655, 0.3337, 0.9991], ["Ga", 0.3357, 0.6694, 0.9997], ["Ga", 0.3352, 0.1693, 0.0002], ["Ga", 0.5003, 0.5007, 0.9997], ["Ga", 0.6672, 0.832, 0.9997], ["Ga", 0.5009, 0.0012, 0.9996], ["Ga", 0.6682, 0.3332, 0.0019], ["Ga", 0.835, 0.6683, 0.0006], ["Ga", 0.8359, 0.1678, 0.9992], ["N", 0.1692, 0.6689, 0.0133], ["N", 0.3351, 0.0027, 0.0141], ["N", 0.1664, 0.1687, 0.0137], ["N", 0.333, 0.501, 0.013], ["N", 0.5018, 0.8336, 0.0135], ["N", 0.5011, 0.3353, 0.014], ["N", 0.6671, 0.666, 0.014], ["N", 0.8332, 0.9998, 0.0131], ["N", 0.6682, 0.165, 0.0138], ["N", 0.836, 0.5027, 0.0145], ["N", 0.0033, 0.8352, 0.0136], ["N", 0.0008, 0.334, 0.0141], ["Ga", 0.1672, 0.6671, 0.0557], ["Ga", 0.3337, 0.0004, 0.0559], ["Ga", 0.1668, 0.1673, 0.0558], ["Ga", 0.3332, 0.5, 0.0555], ["Ga", 0.5004, 0.8334, 0.0557], ["Ga", 0.5, 0.3337, 0.056], ["Ga", 0.6667, 0.6665, 0.0559], ["Ga", 0.8333, 0.0001, 0.0556], ["Ga", 0.667, 0.1659, 0.0558], ["Ga", 0.8341, 0.5007, 0.0563], ["Ga", 0.0007, 0.8336, 0.0559], ["Ga", 0.0002, 0.3332, 0.0559], ["N", 0.0, 0.5, 0.0698], ["N", 0.1667, 0.8333, 0.0698], ["N", 0.0, 0.0, 0.0698], ["N", 0.1667, 0.3333, 0.0698], ["N", 0.3333, 0.6667, 0.0698], ["N", 0.3333, 0.1667, 0.0698], ["N", 0.5, 0.5, 0.0698], ["N", 0.6667, 0.8333, 0.0698], ["N", 0.5, 0.0, 0.0698], ["N", 0.6667, 0.3333, 0.0698], ["N", 0.8333, 0.6667, 0.0698], ["N", 0.8333, 0.1667, 0.0698], ["Ga", 0.0, 0.5, 0.1119], ["Ga", 0.1667, 0.8333, 0.1119], ["Ga", 0.0, 0.0, 0.1119], ["Ga", 0.1667, 0.3333, 0.1119], ["Ga", 0.3333, 0.6667, 0.1119], ["Ga", 0.3333, 0.1667, 0.1119], ["Ga", 0.5, 0.5, 0.1119], ["Ga", 0.6667, 0.8333, 0.1119], ["Ga", 0.5, 0.0, 0.1119], ["Ga", 0.6667, 0.3333, 0.1119], ["Ga", 0.8333, 0.6667, 0.1119], ["Ga", 0.8333, 0.1667, 0.1119], ["N", 0.1667, 0.6667, 0.1257], ["N", 0.3333, 1.0, 0.1257], ["N", 0.1667, 0.1667, 0.1257], ["N", 0.3333, 0.5, 0.1257], ["N", 0.5, 0.8333, 0.1257], ["N", 0.5, 0.3333, 0.1257], ["N", 0.6667, 0.6667, 0.1257], ["N", 0.8333, 1.0, 0.1257], ["N", 0.6667, 0.1667, 0.1257], ["N", 0.8333, 0.5, 0.1257], ["N", 0.0, 0.8333, 0.1257], ["N", 1.0, 0.3333, 0.1257], ["Ga", 0.1667, 0.6667, 0.1679], ["Ga", 0.3333, 1.0, 0.1679], ["Ga", 0.1667, 0.1667, 0.1679], ["Ga", 0.3333, 0.5, 0.1679], ["Ga", 0.5, 0.8333, 0.1679], ["Ga", 0.5, 0.3333, 0.1679], ["Ga", 0.6667, 0.6667, 0.1679], ["Ga", 0.8333, 1.0, 0.1679], ["Ga", 0.6667, 0.1667, 0.1679], ["Ga", 0.8333, 0.5, 0.1679], ["Ga", 0.0, 0.8333, 0.1679], ["Ga", 1.0, 0.3333, 0.1679], ["N", 0.0, 0.5, 0.1817], ["N", 0.1667, 0.8333, 0.1817], ["N", 0.0, 0.0, 0.1817], ["N", 0.1667, 0.3333, 0.1817], ["N", 0.3333, 0.6667, 0.1817], ["N", 0.3333, 0.1667, 0.1817], ["N", 0.5, 0.5, 0.1817], ["N", 0.6667, 0.8333, 0.1817], ["N", 0.5, 0.0, 0.1817], ["N", 0.6667, 0.3333, 0.1817], ["N", 0.8333, 0.6667, 0.1817], ["N", 0.8333, 0.1667, 0.1817], ["Ga", 0.0, 0.5, 0.2239], ["Ga", 0.1667, 0.8333, 0.2239], ["Ga", 0.0, 0.0, 0.2239], ["Ga", 0.1667, 0.3333, 0.2239], ["Ga", 0.3333, 0.6667, 0.2239], ["Ga", 0.3333, 0.1667, 0.2239], ["Ga", 0.5, 0.5, 0.2239], ["Ga", 0.6667, 0.8333, 0.2239], ["Ga", 0.5, 0.0, 0.2239], ["Ga", 0.6667, 0.3333, 0.2239], ["Ga", 0.8333, 0.6667, 0.2239], ["Ga", 0.8333, 0.1667, 0.2239], ["N", 0.1667, 0.6667, 0.2377], ["N", 0.3333, 1.0, 0.2377], ["N", 0.1667, 0.1667, 0.2377], ["N", 0.3333, 0.5, 0.2377], ["N", 0.5, 0.8333, 0.2377], ["N", 0.5, 0.3333, 0.2377], ["N", 0.6667, 0.6667, 0.2377], ["N", 0.8333, 1.0, 0.2377], ["N", 0.6667, 0.1667, 0.2377], ["N", 0.8333, 0.5, 0.2377], ["N", 0.0, 0.8333, 0.2377], ["N", 1.0, 0.3333, 0.2377], ["H", 0.3333, 1.0, 0.2597], ["H", 0.1667, 0.1667, 0.2597], ["H", 0.3333, 0.5, 0.2597], ["H", 0.5, 0.8333, 0.2597], ["H", 0.6667, 0.6667, 0.2597], ["H", 0.6667, 0.1667, 0.2597], ["H", 0.8333, 0.5, 0.2597], ["H", 0.0, 0.8333, 0.2597], ["H", 1.0, 0.3333, 0.2597], ["O", 0.6466, 0.3332, 0.8616], ["O", 0.8367, 0.6628, 0.6438], ["Mg", 0.0132, 0.2291, 0.7771], ["O", 0.4546, 0.6793, 0.7481], ["O", 0.6699, 0.66, 0.6921], ["Mg", 0.3717, 0.5159, 0.7761], ["Hf", 0.2352, 0.0529, 0.83], ["O", 0.996, 0.3697, 0.9104], ["O", 0.8415, 0.5102, 0.6893], ["O", 0.8038, 0.7849, 0.7423], ["Mg", 0.7207, 0.5257, 0.8852], ["O", 0.3337, 0.9927, 0.6891], ["O", 0.6408, 0.5627, 0.8509], ["O", 0.8121, 0.791, 0.8183], ["Mg", 0.4994, 0.6507, 0.6642], ["Mg", 0.3497, 0.0822, 0.7711], ["Hf", 0.5807, 0.6883, 0.8308], ["Hf", 0.3454, 0.3242, 0.6695], ["O", 0.4786, 0.9798, 0.9609], ["O", 0.3038, 0.1548, 0.6428], ["O", 0.9976, 0.4821, 0.6445], ["O", 0.3381, 0.6735, 0.9579], ["O", 0.4168, 0.7116, 0.8418], ["O", 0.3248, 0.0005, 0.9101], ["O", 0.2054, 0.3523, 0.7658], ["O", 0.6819, 0.9503, 0.7431], ["Hf", 0.8259, 0.3331, 0.671], ["O", 0.7264, 0.4562, 0.7453], ["Mg", 0.9483, 0.9522, 0.7199], ["O", 0.1647, 0.658, 0.6865], ["Mg", 0.7711, 0.1521, 0.8152], ["O", 0.5737, 0.0142, 0.8066], ["Mg", 0.6696, 0.4964, 0.666], ["O", 0.9865, 0.1162, 0.7412], ["Hf", 0.1644, 0.9878, 0.6692], ["O", 0.0011, 0.9926, 0.6444], ["Mg", 0.0007, 0.1597, 0.6664], ["O", 0.686, 0.344, 0.9628], ["O", 0.1667, 0.1591, 0.6907], ["Mg", 0.8009, 0.8786, 0.7808], ["O", 0.0094, 0.843, 0.9146], ["Hf", 0.4133, 0.8806, 0.8345], ["O", 0.8367, 0.9969, 0.9118], ["Mg", 0.9846, 0.5275, 0.8887], ["Hf", 0.1686, 0.4954, 0.6726], ["Hf", 0.837, 0.8366, 0.934], ["O", 0.3745, 0.2022, 0.8584], ["O", 0.524, 0.3499, 0.9127], ["O", 0.8939, 0.0619, 0.8031], ["O", 0.705, 0.4349, 0.8061], ["O", 0.6028, 0.7942, 0.7935], ["Mg", 0.6654, 0.4904, 0.9423], ["O", 0.336, 0.5062, 0.915], ["O", 0.6697, 0.8284, 0.6431], ["Mg", 0.8263, 0.1204, 0.7229], ["Mg", 0.8385, 0.6266, 0.8299], ["O", 0.6769, 0.6621, 0.9137], ["O", 0.6923, 0.3426, 0.6432], ["O", 0.058, 0.9891, 0.8534], ["O", 0.5, 0.9687, 0.6438], ["Hf", 0.5312, 0.3656, 0.8299], ["O", 0.5207, 0.0151, 0.8662], ["O", 0.1681, 0.1717, 0.9155], ["O", 0.8326, 0.4971, 0.9166], ["O", 0.6766, 0.1724, 0.9086], ["Hf", 0.8136, 0.317, 0.9366], ["Mg", 0.1956, 0.2306, 0.7352], ["Hf", 0.8539, 0.4647, 0.779], ["Mg", 0.1238, 0.7673, 0.7848], ["O", 0.8246, 0.1586, 0.6445], ["O", 0.5006, 0.504, 0.9594], ["O", 0.9782, 0.6143, 0.8054], ["O", 0.9926, 0.8364, 0.6929], ["O", 0.6877, 0.8513, 0.8611], ["O", 0.8285, 0.9868, 0.6905], ["Mg", 0.0717, 0.8282, 0.8752], ["Hf", 0.1813, 0.0253, 0.9349], ["O", 0.3224, 0.8116, 0.7909], ["O", 0.1569, 0.6653, 0.913], ["O", 0.5062, 0.319, 0.6884], ["O", 0.8184, 0.1164, 0.8549], ["O", 0.1692, 0.963, 0.7905], ["Mg", 0.0007, 0.6707, 0.9401], ["Hf", 0.8765, 0.9727, 0.8423], ["O", 0.1682, 0.3271, 0.6444], ["O", 0.8392, 0.6749, 0.9604], ["O", 0.6688, 0.81, 0.9598], ["O", 0.6878, 0.1557, 0.6954], ["Hf", 0.1668, 0.4985, 0.9341], ["O", 0.5057, 0.8317, 0.9116], ["Mg", 0.0045, 0.6615, 0.6654], ["O", 0.4044, 0.1947, 0.8049], ["Hf", 0.6156, 0.7653, 0.7231], ["O", 0.9981, 0.9969, 0.9596], ["O", 0.2389, 0.889, 0.8459], ["O", 0.3307, 0.6501, 0.6445], ["Hf", 0.5086, 0.8897, 0.7713], ["O", 0.8748, 0.2952, 0.7833], ["O", 0.0062, 0.5031, 0.9605], ["Hf", 0.6592, 0.9851, 0.6671], ["Mg", 0.8293, 0.8186, 0.6647], ["Mg", 0.3307, 0.8204, 0.6687], ["O", 0.1611, 0.3413, 0.9589], ["O", 0.926, 0.6384, 0.8667], ["Hf", 0.4714, 0.1464, 0.7133], ["O", 0.3384, 0.173, 0.7361], ["O", 0.465, 0.4965, 0.8099], ["O", 0.991, 0.3189, 0.6895], ["O", 0.3324, 0.4818, 0.6889], ["Hf", 0.5077, 0.1939, 0.8889], ["Hf", 0.6803, 0.0048, 0.8882], ["Hf", 0.5096, 0.6651, 0.9321], ["O", 0.1635, 0.8332, 0.644], ["Hf", 0.8423, 0.6273, 0.7252], ["O", 0.1765, 0.8391, 0.9591], ["Hf", 0.3504, 0.8544, 0.9331], ["Mg", 0.3456, 0.336, 0.9337], ["O", 0.9919, 0.651, 0.7502], ["Mg", 0.0001, 0.1665, 0.9349], ["O", 0.4788, 0.037, 0.748], ["O", 0.3203, 0.1733, 0.9611], ["O", 0.5204, 0.8148, 0.6903], ["O", 0.8571, 0.1881, 0.9596], ["O", 0.4987, 0.4858, 0.6436]]}, "structure_after_r2scan": {"lattice_angstrom": [[9.567, 5.524, 0.0], [-9.567, 5.524, 0.0], [0.0, 0.0, 46.403]], "sites_fractional": [["Ga", 0.9971, 0.4967, 0.6044], ["Ga", 0.164, 0.8318, 0.6042], ["Ga", 0.9988, 0.9987, 0.6045], ["Ga", 0.1651, 0.3313, 0.6046], ["Ga", 0.3313, 0.6636, 0.605], ["Ga", 0.3296, 0.1639, 0.6037], ["Ga", 0.4985, 0.4973, 0.6036], ["Ga", 0.6646, 0.8309, 0.6035], ["Ga", 0.4968, 0.9958, 0.6046], ["Ga", 0.6666, 0.332, 0.6044], ["Ga", 0.8325, 0.6649, 0.6049], ["Ga", 0.8305, 0.165, 0.6041], ["N", 0.1647, 0.6647, 0.5914], ["N", 0.3319, 0.998, 0.591], ["N", 0.1637, 0.1652, 0.5902], ["N", 0.3315, 0.4976, 0.5907], ["N", 0.4971, 0.8295, 0.5905], ["N", 0.4986, 0.3301, 0.5909], ["N", 0.6654, 0.6643, 0.5906], ["N", 0.8321, 0.9991, 0.5908], ["N", 0.6634, 0.1635, 0.5909], ["N", 0.8331, 0.4991, 0.5904], ["N", 0.9985, 0.8324, 0.5906], ["N", 0.998, 0.3309, 0.5909], ["Ga", 0.1665, 0.6664, 0.549], ["Ga", 0.3333, 0.9997, 0.5487], ["Ga", 0.166, 0.1666, 0.5485], ["Ga", 0.333, 0.4998, 0.5487], ["Ga", 0.4994, 0.8327, 0.5486], ["Ga", 0.5, 0.3329, 0.5487], ["Ga", 0.6669, 0.6664, 0.5486], ["Ga", 0.8336, 0.0001, 0.5487], ["Ga", 0.6661, 0.1662, 0.5488], ["Ga", 0.8336, 0.5003, 0.5487], ["Ga", 0.9997, 0.8332, 0.5487], ["Ga", 1.0, 0.3331, 0.5487], ["N", 0.0, 0.5, 0.5349], ["N", 0.1667, 0.8333, 0.5349], ["N", 0.0, 0.0, 0.5349], ["N", 0.1667, 0.3333, 0.5349], ["N", 0.3333, 0.6667, 0.5349], ["N", 0.3333, 0.1667, 0.5349], ["N", 0.5, 0.5, 0.5349], ["N", 0.6667, 0.8333, 0.5349], ["N", 0.5, 0.0, 0.5349], ["N", 0.6667, 0.3333, 0.5349], ["N", 0.8333, 0.6667, 0.5349], ["N", 0.8333, 0.1667, 0.5349], ["Ga", 0.0, 0.5, 0.4927], ["Ga", 0.1667, 0.8333, 0.4927], ["Ga", 0.0, 0.0, 0.4927], ["Ga", 0.1667, 0.3333, 0.4927], ["Ga", 0.3333, 0.6667, 0.4927], ["Ga", 0.3333, 0.1667, 0.4927], ["Ga", 0.5, 0.5, 0.4927], ["Ga", 0.6667, 0.8333, 0.4927], ["Ga", 0.5, 0.0, 0.4927], ["Ga", 0.6667, 0.3333, 0.4927], ["Ga", 0.8333, 0.6667, 0.4927], ["Ga", 0.8333, 0.1667, 0.4927], ["N", 0.1667, 0.6667, 0.4789], ["N", 0.3333, 1.0, 0.4789], ["N", 0.1667, 0.1667, 0.4789], ["N", 0.3333, 0.5, 0.4789], ["N", 0.5, 0.8333, 0.4789], ["N", 0.5, 0.3333, 0.4789], ["N", 0.6667, 0.6667, 0.4789], ["N", 0.8333, 1.0, 0.4789], ["N", 0.6667, 0.1667, 0.4789], ["N", 0.8333, 0.5, 0.4789], ["N", 0.0, 0.8333, 0.4789], ["N", 1.0, 0.3333, 0.4789], ["Ga", 0.1667, 0.6667, 0.4367], ["Ga", 0.3333, 1.0, 0.4367], ["Ga", 0.1667, 0.1667, 0.4367], ["Ga", 0.3333, 0.5, 0.4367], ["Ga", 0.5, 0.8333, 0.4367], ["Ga", 0.5, 0.3333, 0.4367], ["Ga", 0.6667, 0.6667, 0.4367], ["Ga", 0.8333, 1.0, 0.4367], ["Ga", 0.6667, 0.1667, 0.4367], ["Ga", 0.8333, 0.5, 0.4367], ["Ga", 0.0, 0.8333, 0.4367], ["Ga", 1.0, 0.3333, 0.4367], ["N", 0.0, 0.5, 0.4229], ["N", 0.1667, 0.8333, 0.4229], ["N", 0.0, 0.0, 0.4229], ["N", 0.1667, 0.3333, 0.4229], ["N", 0.3333, 0.6667, 0.4229], ["N", 0.3333, 0.1667, 0.4229], ["N", 0.5, 0.5, 0.4229], ["N", 0.6667, 0.8333, 0.4229], ["N", 0.5, 0.0, 0.4229], ["N", 0.6667, 0.3333, 0.4229], ["N", 0.8333, 0.6667, 0.4229], ["N", 0.8333, 0.1667, 0.4229], ["Ga", 0.0, 0.5, 0.3808], ["Ga", 0.1667, 0.8333, 0.3808], ["Ga", 0.0, 0.0, 0.3808], ["Ga", 0.1667, 0.3333, 0.3808], ["Ga", 0.3333, 0.6667, 0.3808], ["Ga", 0.3333, 0.1667, 0.3808], ["Ga", 0.5, 0.5, 0.3808], ["Ga", 0.6667, 0.8333, 0.3808], ["Ga", 0.5, 0.0, 0.3808], ["Ga", 0.6667, 0.3333, 0.3808], ["Ga", 0.8333, 0.6667, 0.3808], ["Ga", 0.8333, 0.1667, 0.3808], ["N", 0.1667, 0.6667, 0.367], ["N", 0.3333, 1.0, 0.367], ["N", 0.1667, 0.1667, 0.367], ["N", 0.3333, 0.5, 0.367], ["N", 0.5, 0.8333, 0.367], ["N", 0.5, 0.3333, 0.367], ["N", 0.6667, 0.6667, 0.367], ["N", 0.8333, 1.0, 0.367], ["N", 0.6667, 0.1667, 0.367], ["N", 0.8333, 0.5, 0.367], ["N", 0.0, 0.8333, 0.367], ["N", 1.0, 0.3333, 0.367], ["H", 0.3333, 1.0, 0.345], ["H", 0.1667, 0.1667, 0.345], ["H", 0.3333, 0.5, 0.345], ["H", 0.5, 0.8333, 0.345], ["H", 0.6667, 0.6667, 0.345], ["H", 0.6667, 0.1667, 0.345], ["H", 0.8333, 0.5, 0.345], ["H", 0.0, 0.8333, 0.345], ["H", 1.0, 0.3333, 0.345], ["Ga", 0.0014, 0.5017, 0.0006], ["Ga", 0.1719, 0.8387, 0.9998], ["Ga", 0.002, 0.0027, 0.0006], ["Ga", 0.1659, 0.3355, 0.9993], ["Ga", 0.3361, 0.6707, 0.9998], ["Ga", 0.3355, 0.1705, 0.0005], ["Ga", 0.5008, 0.5024, 1.0], ["Ga", 0.6679, 0.8334, 0.9999], ["Ga", 0.501, 0.0021, 0.9999], ["Ga", 0.6691, 0.335, 0.0019], ["Ga", 0.8358, 0.67, 0.0007], ["Ga", 0.8363, 0.1699, 0.9994], ["N", 0.1699, 0.6706, 0.0134], ["N", 0.3355, 0.004, 0.0143], ["N", 0.1667, 0.1703, 0.0139], ["N", 0.3337, 0.5026, 0.0132], ["N", 0.5024, 0.8346, 0.0136], ["N", 0.5018, 0.3367, 0.014], ["N", 0.668, 0.6675, 0.0142], ["N", 0.8339, 0.0016, 0.0132], ["N", 0.6686, 0.1667, 0.0138], ["N", 0.8369, 0.5043, 0.0146], ["N", 0.0041, 0.837, 0.0138], ["N", 0.0013, 0.3357, 0.0143], ["Ga", 0.1673, 0.6673, 0.0556], ["Ga", 0.3336, 0.0005, 0.0559], ["Ga", 0.1666, 0.1674, 0.0558], ["Ga", 0.3332, 0.5002, 0.0555], ["Ga", 0.5003, 0.8334, 0.0557], ["Ga", 0.5, 0.3339, 0.0559], ["Ga", 0.6668, 0.6666, 0.0559], ["Ga", 0.8333, 0.0003, 0.0555], ["Ga", 0.667, 0.1662, 0.0558], ["Ga", 0.8342, 0.501, 0.0562], ["Ga", 0.0008, 0.8338, 0.0558], ["Ga", 0.0003, 0.3335, 0.0559], ["N", 0.0, 0.5, 0.0698], ["N", 0.1667, 0.8333, 0.0698], ["N", 0.0, 0.0, 0.0698], ["N", 0.1667, 0.3333, 0.0698], ["N", 0.3333, 0.6667, 0.0698], ["N", 0.3333, 0.1667, 0.0698], ["N", 0.5, 0.5, 0.0698], ["N", 0.6667, 0.8333, 0.0698], ["N", 0.5, 0.0, 0.0698], ["N", 0.6667, 0.3333, 0.0698], ["N", 0.8333, 0.6667, 0.0698], ["N", 0.8333, 0.1667, 0.0698], ["Ga", 0.0, 0.5, 0.1119], ["Ga", 0.1667, 0.8333, 0.1119], ["Ga", 0.0, 0.0, 0.1119], ["Ga", 0.1667, 0.3333, 0.1119], ["Ga", 0.3333, 0.6667, 0.1119], ["Ga", 0.3333, 0.1667, 0.1119], ["Ga", 0.5, 0.5, 0.1119], ["Ga", 0.6667, 0.8333, 0.1119], ["Ga", 0.5, 0.0, 0.1119], ["Ga", 0.6667, 0.3333, 0.1119], ["Ga", 0.8333, 0.6667, 0.1119], ["Ga", 0.8333, 0.1667, 0.1119], ["N", 0.1667, 0.6667, 0.1257], ["N", 0.3333, 1.0, 0.1257], ["N", 0.1667, 0.1667, 0.1257], ["N", 0.3333, 0.5, 0.1257], ["N", 0.5, 0.8333, 0.1257], ["N", 0.5, 0.3333, 0.1257], ["N", 0.6667, 0.6667, 0.1257], ["N", 0.8333, 1.0, 0.1257], ["N", 0.6667, 0.1667, 0.1257], ["N", 0.8333, 0.5, 0.1257], ["N", 0.0, 0.8333, 0.1257], ["N", 1.0, 0.3333, 0.1257], ["Ga", 0.1667, 0.6667, 0.1679], ["Ga", 0.3333, 1.0, 0.1679], ["Ga", 0.1667, 0.1667, 0.1679], ["Ga", 0.3333, 0.5, 0.1679], ["Ga", 0.5, 0.8333, 0.1679], ["Ga", 0.5, 0.3333, 0.1679], ["Ga", 0.6667, 0.6667, 0.1679], ["Ga", 0.8333, 1.0, 0.1679], ["Ga", 0.6667, 0.1667, 0.1679], ["Ga", 0.8333, 0.5, 0.1679], ["Ga", 0.0, 0.8333, 0.1679], ["Ga", 1.0, 0.3333, 0.1679], ["N", 0.0, 0.5, 0.1817], ["N", 0.1667, 0.8333, 0.1817], ["N", 0.0, 0.0, 0.1817], ["N", 0.1667, 0.3333, 0.1817], ["N", 0.3333, 0.6667, 0.1817], ["N", 0.3333, 0.1667, 0.1817], ["N", 0.5, 0.5, 0.1817], ["N", 0.6667, 0.8333, 0.1817], ["N", 0.5, 0.0, 0.1817], ["N", 0.6667, 0.3333, 0.1817], ["N", 0.8333, 0.6667, 0.1817], ["N", 0.8333, 0.1667, 0.1817], ["Ga", 0.0, 0.5, 0.2239], ["Ga", 0.1667, 0.8333, 0.2239], ["Ga", 0.0, 0.0, 0.2239], ["Ga", 0.1667, 0.3333, 0.2239], ["Ga", 0.3333, 0.6667, 0.2239], ["Ga", 0.3333, 0.1667, 0.2239], ["Ga", 0.5, 0.5, 0.2239], ["Ga", 0.6667, 0.8333, 0.2239], ["Ga", 0.5, 0.0, 0.2239], ["Ga", 0.6667, 0.3333, 0.2239], ["Ga", 0.8333, 0.6667, 0.2239], ["Ga", 0.8333, 0.1667, 0.2239], ["N", 0.1667, 0.6667, 0.2377], ["N", 0.3333, 1.0, 0.2377], ["N", 0.1667, 0.1667, 0.2377], ["N", 0.3333, 0.5, 0.2377], ["N", 0.5, 0.8333, 0.2377], ["N", 0.5, 0.3333, 0.2377], ["N", 0.6667, 0.6667, 0.2377], ["N", 0.8333, 1.0, 0.2377], ["N", 0.6667, 0.1667, 0.2377], ["N", 0.8333, 0.5, 0.2377], ["N", 0.0, 0.8333, 0.2377], ["N", 1.0, 0.3333, 0.2377], ["H", 0.3333, 1.0, 0.2597], ["H", 0.1667, 0.1667, 0.2597], ["H", 0.3333, 0.5, 0.2597], ["H", 0.5, 0.8333, 0.2597], ["H", 0.6667, 0.6667, 0.2597], ["H", 0.6667, 0.1667, 0.2597], ["H", 0.8333, 0.5, 0.2597], ["H", 0.0, 0.8333, 0.2597], ["H", 1.0, 0.3333, 0.2597], ["O", 0.6452, 0.3367, 0.8615], ["O", 0.8336, 0.666, 0.6443], ["Mg", 0.0074, 0.2335, 0.7772], ["O", 0.4551, 0.6829, 0.749], ["O", 0.6648, 0.6636, 0.6923], ["Mg", 0.366, 0.5209, 0.777], ["Hf", 0.2319, 0.0577, 0.8303], ["O", 0.9965, 0.372, 0.9105], ["O", 0.837, 0.5123, 0.6899], ["O", 0.7974, 0.7883, 0.7427], ["Mg", 0.7197, 0.5282, 0.8852], ["O", 0.3281, 0.9966, 0.69], ["O", 0.6375, 0.5667, 0.8517], ["O", 0.8051, 0.793, 0.818], ["Mg", 0.4959, 0.6549, 0.6647], ["Mg", 0.3452, 0.0932, 0.7713], ["Hf", 0.5747, 0.6913, 0.832], ["Hf", 0.3422, 0.3285, 0.6697], ["O", 0.4775, 0.9802, 0.9615], ["O", 0.3011, 0.1584, 0.6431], ["O", 0.9955, 0.4869, 0.6449], ["O", 0.3383, 0.6751, 0.9583], ["O", 0.4127, 0.715, 0.8445], ["O", 0.3287, 0.0069, 0.9109], ["O", 0.1994, 0.3588, 0.7662], ["O", 0.6784, 0.9541, 0.7444], ["Hf", 0.823, 0.3376, 0.6713], ["O", 0.7156, 0.458, 0.7456], ["Mg", 0.9439, 0.956, 0.7204], ["O", 0.1617, 0.6615, 0.6874], ["Mg", 0.7637, 0.1555, 0.8153], ["O", 0.5644, 0.0202, 0.8069], ["Mg", 0.6657, 0.4996, 0.6662], ["O", 0.9832, 0.122, 0.7412], ["Hf", 0.1609, 0.9917, 0.6696], ["O", 0.9968, 0.9961, 0.6447], ["Mg", 0.9973, 0.1637, 0.6667], ["O", 0.6889, 0.3488, 0.963], ["O", 0.1631, 0.1634, 0.6907], ["Mg", 0.7886, 0.8819, 0.7808], ["O", 0.0099, 0.8468, 0.9147], ["Hf", 0.4076, 0.8809, 0.835], ["O", 0.8351, 0.001, 0.9127], ["Mg", 0.9854, 0.5326, 0.8885], ["Hf", 0.1653, 0.4997, 0.6731], ["Hf", 0.8376, 0.8406, 0.9339], ["O", 0.3728, 0.2036, 0.8589], ["O", 0.5247, 0.3507, 0.9132], ["O", 0.8872, 0.0664, 0.8026], ["O", 0.6998, 0.439, 0.8063], ["O", 0.5944, 0.8034, 0.7957], ["Mg", 0.6667, 0.4944, 0.9423], ["O", 0.3373, 0.5087, 0.9153], ["O", 0.6661, 0.8322, 0.6436], ["Mg", 0.8216, 0.1252, 0.7236], ["Mg", 0.8336, 0.629, 0.8297], ["O", 0.6778, 0.6643, 0.9142], ["O", 0.6891, 0.3462, 0.6436], ["O", 0.0534, 0.9941, 0.8529], ["O", 0.4967, 0.973, 0.6441], ["Hf", 0.5263, 0.3703, 0.8304], ["O", 0.5171, 0.0143, 0.8667], ["O", 0.1681, 0.1754, 0.9159], ["O", 0.8346, 0.5015, 0.9167], ["O", 0.6755, 0.1745, 0.909], ["Hf", 0.8144, 0.3205, 0.9364], ["Mg", 0.1912, 0.2404, 0.735], ["Hf", 0.8471, 0.4679, 0.7791], ["Mg", 0.1209, 0.7676, 0.7847], ["O", 0.8222, 0.1622, 0.6449], ["O", 0.501, 0.5068, 0.9599], ["O", 0.974, 0.6146, 0.8056], ["O", 0.9893, 0.8412, 0.6931], ["O", 0.6887, 0.8536, 0.8622], ["O", 0.8228, 0.99, 0.6912], ["Mg", 0.0667, 0.8326, 0.8746], ["Hf", 0.1815, 0.0285, 0.9348], ["O", 0.3166, 0.8042, 0.7916], ["O", 0.1581, 0.6688, 0.9135], ["O", 0.5023, 0.3243, 0.6886], ["O", 0.8137, 0.1182, 0.8548], ["O", 0.1698, 0.964, 0.7909], ["Mg", 0.0018, 0.6742, 0.9401], ["Hf", 0.8718, 0.9756, 0.8414], ["O", 0.1648, 0.3312, 0.6447], ["O", 0.8408, 0.6786, 0.9608], ["O", 0.6694, 0.8115, 0.9602], ["O", 0.684, 0.1604, 0.6958], ["Hf", 0.1679, 0.5014, 0.9339], ["O", 0.5077, 0.8355, 0.9125], ["Mg", 0.0011, 0.6659, 0.6662], ["O", 0.3954, 0.2046, 0.8049], ["Hf", 0.6117, 0.771, 0.7233], ["O", 0.9979, 0.9985, 0.96], ["O", 0.2368, 0.8945, 0.8466], ["O", 0.3274, 0.6539, 0.6449], ["Hf", 0.5016, 0.8953, 0.7719], ["O", 0.8671, 0.2979, 0.7831], ["O", 0.0079, 0.5064, 0.9607], ["Hf", 0.6555, 0.9899, 0.6676], ["Mg", 0.8255, 0.8222, 0.665], ["Mg", 0.3278, 0.8251, 0.6694], ["O", 0.1612, 0.3457, 0.9594], ["O", 0.9234, 0.6425, 0.8666], ["Hf", 0.4665, 0.1523, 0.7138], ["O", 0.3343, 0.1819, 0.736], ["O", 0.4587, 0.5016, 0.811], ["O", 0.9876, 0.3237, 0.69], ["O", 0.3286, 0.4851, 0.6895], ["Hf", 0.5081, 0.196, 0.8888], ["Hf", 0.6786, 0.0068, 0.8883], ["Hf", 0.5104, 0.6679, 0.9321], ["O", 0.1606, 0.8364, 0.6445], ["Hf", 0.8321, 0.6282, 0.7255], ["O", 0.1769, 0.8426, 0.9593], ["Hf", 0.3514, 0.8577, 0.933], ["Mg", 0.3467, 0.3387, 0.9337], ["O", 0.9818, 0.6532, 0.7504], ["Mg", 0.9998, 0.1707, 0.9347], ["O", 0.4731, 0.0436, 0.7485], ["O", 0.318, 0.1743, 0.9616], ["O", 0.5151, 0.821, 0.6907], ["O", 0.8575, 0.193, 0.96], ["O", 0.4955, 0.4901, 0.6438]]}, "definitions": "The barrier for holes is the channel's valence edge less the insulator's, and that for electrons is the insulator's conduction edge less the channel's. By our own rule, the glass's valence edge passes over one filled level for every 20 anions, which in oxides usually puts it 0.2 to 0.7 eV under the highest, and with nitrogen can put it further. Its conduction edge passes over up to as many empty levels that are spread over fewer than ten atoms.", "run_times": ["r²SCAN and HSE06 on the channel's crystal (4 atoms): 11 s on 16 vCPUs (Intel Xeon).", "melt, quench and vibrations of the glass with PET-MAD, 6 runs (110 atoms): 1,648 to 2,528 s each on 4 vCPUs (AMD EPYC).", "r²SCAN relaxation of the glass in the DFT code, 6 runs (110 atoms): 123 to 495 s each on 16 vCPUs (AMD EPYC, Intel Xeon).", "levels of the glass in the DFT code, once with HSE06 and twice with dielectric-dependent PBE0, 6 runs (110 atoms): 381 to 506 s each on 16 vCPUs (AMD EPYC).", "melt and quench of the insulator on the channel with PET-MAD, 10 runs (292 atoms): 868 to 1,559 s each on 16 vCPUs (AMD EPYC, Intel Xeon).", "r²SCAN relaxation of the stack in the DFT code, 10 runs (382 atoms): 396 to 1,047 s each on 16 vCPUs (AMD EPYC, Intel Xeon)."]}